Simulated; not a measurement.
{"material": "amorphous SiO₂/largely crystalline HfO₂ with an oxide layer of 50% Nb and 50% Tb", "family": "dipole layers between amorphous silica and largely crystalline hafnia", "design": {"dopant": "Nb", "codopant": "Tb", "share": 50}, "added_cations_1e14_per_cm2": {"Nb": 3.63, "Tb": 3.63}, "method": "Learned potentials made this structure. NEP89 quenched the two films, and PET-MAD relaxed them, and then, with every mass set to 25 u, melted the middle of the stack at 5000 K, held it at 3200 K for 4.5 ps, cooled it to 1400 K in 9 ps and then to 100 K, and relaxed it. r²SCAN in our DFT code at 500 eV (PAW, Γ point, dipole correction) then relaxed it for up to 12 steps, towards 0.12 eV/Å. Atoms tagged 0 stayed where the potentials put them, and those tagged 2 moved as one body. The undoped stacks' and crystalline oxides' values were calculated beforehand in our DFT code, with the same PAW files. A threshold shift is the vacuum step of a blank, which is the same stack with a layer of HfO₂, less this stack's. The learned potential is poor for open 4f shells, so it melted Y in place of Tb, and only the DFT relaxation tells the two apart. There Tb is trivalent, with its 4f electrons held in the core, so their levels are left out of the gap.", "check_against_measurements": "This method missed its check: for six elements, differences between mean shifts were 0.32 V off, where 0.25 was allowed and predicting no change gives 0.44. That supports a large change's direction, and not its size. The other quantities are unchecked. No measured shift was compared for Nb. No measured shift was compared for Tb.", "limits": "There is no silicon channel, gate metal or fixed charge, and the layer was put at the interface by hand. The potentials have no explicit long-range electrostatics. PET-MAD's energies favour large dipoles more than r²SCAN's do, so it probably exaggerates differences between layers. The slab's free faces can set its gap. The melt's height is fixed by an assumed volume for each oxide, which the added thickness mostly repeats.", "note": "This is one small glass. Its step scatters from glass to glass by 0.6 to 1.2 V, depending on the layer, so only the mean of many is a prediction. A state's shares are as our DFT code divides it among the atoms, and another division would give other shares.", "caution": "Some of these results are doubtful; see the notes after them.", "zero_of_the_shifts": "The blank only adds HfO₂ to HfO₂, which should shift nothing, yet its vacuum step lies 0.26 ± 0.05 V from that of the stack with no layer, for an unknown cause. So the zero of these shifts is unsure by about that much, and those from the blank were mostly more negative than the measured ones. This layer's mean shift is negative from the blank and positive from the stack with no layer, so the calculation doesn't show which way it moves a threshold.", "threshold_shift_of_all_cells_V": {"mean": -0.138, "standard_error": 0.072, "cells": 128, "mean_from_the_stack_with_no_layer": 0.127}, "r2SCAN": {"vacuum_step_hafnia_less_silica_eV": -0.291, "slab_gap_eV": 3.25, "highest_filled_state_shares": {"O": 0.95, "Si": 0.0, "Hf": 0.05, "Tb": 0.0, "Nb": 0.0}, "lowest_empty_state_shares": {"O": 0.31, "Si": 0.01, "Hf": 0.02, "Tb": 0.02, "Nb": 0.63}, "threshold_shift_V": -1.564, "largest_force_left_eV_per_angstrom": 0.115, "dopants": {"Nb": {"effective_coordination_number": 4.45, "oxygen_bond_angstrom": 1.908, "share_of_its_oxygens_on_Si": 0.12, "share_of_its_oxygens_on_Hf": 0.5}, "Tb": {"effective_coordination_number": 5.17, "oxygen_bond_angstrom": 2.245, "share_of_its_oxygens_on_Si": 0.11, "share_of_its_oxygens_on_Hf": 0.72}}, "Si_O_Si_bridges": 46, "oxygens_on_one_Si": 4, "O_O_bonds": 0}, "structure_from_the_learned_potentials": {"cell_angstrom": [10.5, 10.5, 29.0], "elements": "O O O O O O O O O O Si O O Si O Si O Si Si Si O O Si O Si Si O O O O O O O O O Si Si Si Si O O O O Si Si Si Si O O O O O O Si O Si Si Si O Si Si O O O Si O O O O O O O Hf O O Hf O O O Hf Hf O Hf O Hf Hf Hf Hf O Hf O O Hf O O O Hf Hf Hf O O O O O O O O O O O O Hf Hf O Hf Hf O O O Hf O O Hf O O O O O Hf O O O O O O Hf O O Hf O O O O Hf Tb O Nb O O O O O Tb O O O O O Tb O O Nb Tb O Nb O Nb O", "tags": "000000101001100110010111001110000001011111110011010100101011101010111111111211222211112211212122112222211112221211221211111121212122122122112222111111111111111111111111", "positions_angstrom": [[5.554, 1.892, 5.986], [6.562, 4.452, 5.478], [10.26, 9.547, 7.424], [0.335, 1.472, 8.542], [4.855, 10.169, 7.351], [3.696, 0.195, 5.01], [8.533, 2.597, 11.89], [0.95, 10.071, 5.097], [0.092, 6.8, 12.744], [6.982, 8.707, 7.452], [5.445, 3.518, 6.281], [2.931, 7.149, 13.102], [4.49, 0.76, 11.351], [2.313, 3.588, 5.914], [0.058, 5.784, 7.689], [3.574, 7.092, 9.413], [1.978, 4.998, 12.232], [0.138, 5.9, 6.075], [1.889, 1.726, 8.146], [4.214, 7.624, 12.206], [4.656, 7.613, 8.256], [2.045, 7.064, 8.842], [1.581, 6.223, 13.209], [7.936, 3.774, 9.507], [2.177, 0.62, 5.47], [10.296, 10.442, 8.752], [6.438, 4.093, 11.665], [1.871, 1.164, 11.686], [6.505, 1.819, 10.214], [8.821, 9.131, 5.393], [3.919, 3.954, 5.823], [5.776, 3.847, 7.87], [0.394, 7.495, 5.725], [2.238, 0.575, 7.079], [6.264, 9.827, 5.21], [5.938, 0.39, 10.716], [7.304, 8.705, 5.838], [3.198, 1.633, 10.899], [0.788, 6.025, 9.093], [8.985, 8.505, 11.479], [8.827, 10.386, 9.515], [6.41, 5.833, 9.771], [3.712, 8.057, 10.717], [2.629, 4.601, 10.792], [7.601, 5.665, 5.921], [6.919, 4.729, 8.674], [8.657, 10.036, 11.111], [4.826, 8.919, 12.931], [7.612, 5.646, 7.543], [3.722, 5.601, 10.098], [9.173, 5.46, 5.474], [9.783, 0.405, 11.956], [2.057, 3.175, 7.462], [10.387, 9.056, 5.881], [0.748, 9.882, 10.042], [5.102, 0.3, 5.867], [6.589, 5.689, 11.391], [5.566, 8.991, 8.216], [1.372, 4.645, 9.75], [0.863, 10.388, 11.629], [7.382, 3.027, 10.856], [7.103, 7.134, 5.384], [5.429, 6.534, 12.131], [1.957, 2.213, 5.048], [9.479, 6.972, 11.534], [1.336, 4.87, 5.564], [5.804, 9.668, 9.663], [8.12, 6.123, 11.807], [3.391, 3.222, 11.082], [10.198, 6.617, 10.134], [2.944, 1.458, 9.318], [7.171, 10.378, 11.682], [4.724, 3.085, 18.633], [5.244, 4.149, 16.758], [8.367, 6.966, 20.024], [1.333, 7.259, 22.458], [9.661, 9.243, 18.828], [8.542, 1.558, 20.286], [8.333, 5.894, 23.933], [10.083, 4.594, 23.562], [4.836, 2.01, 22.46], [4.836, 5.891, 23.93], [10.088, 5.597, 19.864], [7.928, 1.707, 17.132], [1.276, 3.091, 18.478], [8.406, 7.668, 17.987], [6.581, 9.843, 23.56], [6.586, 4.598, 23.56], [8.448, 4.42, 20.248], [8.191, 10.363, 16.487], [6.582, 8.37, 22.168], [1.301, 4.49, 19.981], [1.332, 2.009, 22.462], [1.494, 9.735, 19.8], [1.332, 8.699, 23.983], [8.331, 0.641, 23.937], [4.816, 7.905, 18.135], [10.224, 0.383, 19.893], [10.081, 9.845, 23.56], [3.084, 3.12, 22.176], [10.084, 3.12, 22.174], [8.33, 8.7, 23.98], [4.837, 3.451, 23.987], [7.24, 9.957, 14.817], [10.328, 1.606, 18.323], [4.029, 9.755, 18.648], [4.76, 7.163, 20.147], [4.83, 0.641, 23.932], [10.083, 8.37, 22.17], [3.083, 8.372, 22.17], [1.623, 9.384, 16.679], [8.333, 7.258, 22.455], [3.039, 5.769, 19.86], [1.248, 7.035, 20.312], [4.832, 7.259, 22.456], [3.084, 4.594, 23.562], [1.368, 1.747, 20.357], [1.334, 5.89, 23.931], [6.513, 6.579, 18.197], [6.666, 5.404, 19.925], [9.344, 8.671, 16.287], [2.857, 1.728, 18.247], [1.145, 8.32, 18.421], [4.774, 4.614, 20.095], [8.334, 3.451, 23.987], [8.239, 6.07, 16.506], [10.08, 5.842, 21.975], [9.642, 0.595, 14.847], [8.333, 2.008, 22.462], [4.646, 1.834, 20.254], [1.333, 3.448, 23.99], [3.076, 0.593, 21.976], [6.656, 3.643, 18.78], [3.083, 5.843, 21.976], [10.079, 0.592, 21.977], [3.11, 0.532, 19.918], [4.833, 8.699, 23.983], [6.58, 0.593, 21.976], [8.464, 2.775, 18.738], [7.04, 9.131, 17.639], [1.33, 0.64, 23.934], [6.585, 5.843, 21.973], [6.586, 3.121, 22.173], [3.082, 9.846, 23.561], [3.513, 0.278, 16.66], [10.368, 6.726, 18.054], [6.361, 5.897, 15.966], [9.533, 3.494, 14.485], [2.866, 7.172, 18.307], [5.176, 1.75, 17.027], [6.461, 4.495, 14.749], [4.776, 0.591, 14.79], [3.14, 4.858, 16.073], [1.385, 5.92, 14.797], [1.192, 9.43, 12.853], [3.901, 3.188, 14.748], [6.304, 7.384, 14.868], [1.334, 3.709, 16.549], [0.372, 9.256, 14.87], [7.116, 2.03, 14.291], [4.578, 6.498, 16.58], [5.527, 2.732, 15.381], [10.14, 4.956, 16.051], [3.102, 4.34, 18.282], [8.839, 2.018, 13.734], [4.591, 8.949, 16.232], [5.527, 9.329, 14.647], [9.885, 4.166, 18.194]]}, "structure_after_r2SCAN": {"cell_angstrom": [10.5, 10.5, 29.0], "elements": "O O O O O O O O O O Si O O Si O Si O Si Si Si O O Si O Si Si O O O O O O O O O Si Si Si Si O O O O Si Si Si Si O O O O O O Si O Si Si Si O Si Si O O O Si O O O O O O O Hf O O Hf O O O Hf Hf O Hf O Hf Hf Hf Hf O Hf O O Hf O O O Hf Hf Hf O O O O O O O O O O O O Hf Hf O Hf Hf O O O Hf O O Hf O O O O O Hf O O O O O O Hf O O Hf O O O O Hf Tb O Nb O O O O O Tb O O O O O Tb O O Nb Tb O Nb O Nb O", "tags": "000000101001100110010111001110000001011111110011010100101011101010111111111211222211112211212122112222211112221211221211111121212122122122112222111111111111111111111111", "positions_angstrom": [[5.554, 1.892, 5.986], [6.562, 4.452, 5.478], [10.26, 9.547, 7.424], [0.335, 1.472, 8.542], [4.855, 10.169, 7.351], [3.696, 0.195, 5.01], [8.77, 2.462, 11.577], [0.95, 10.071, 5.097], [0.175, 6.834, 12.688], [6.982, 8.707, 7.452], [5.445, 3.518, 6.281], [3.102, 7.244, 13.132], [4.52, 0.763, 11.304], [2.313, 3.588, 5.914], [0.058, 5.784, 7.689], [3.594, 7.021, 9.364], [2.13, 5.171, 12.105], [0.138, 5.9, 6.075], [1.889, 1.726, 8.146], [4.37, 7.571, 12.157], [4.656, 7.613, 8.256], [2.044, 7.033, 8.852], [1.715, 6.362, 13.102], [7.98, 3.734, 9.382], [2.177, 0.62, 5.47], [10.296, 10.442, 8.752], [6.596, 3.955, 11.621], [1.879, 1.156, 11.634], [6.563, 1.753, 10.123], [8.821, 9.131, 5.393], [3.919, 3.954, 5.823], [5.776, 3.847, 7.87], [0.394, 7.495, 5.725], [2.238, 0.575, 7.079], [6.264, 9.827, 5.21], [5.971, 0.366, 10.697], [7.304, 8.705, 5.838], [3.227, 1.638, 10.879], [0.798, 5.984, 9.09], [8.962, 8.444, 11.408], [8.849, 10.386, 9.528], [6.472, 5.791, 9.819], [3.764, 7.918, 10.695], [2.697, 4.592, 10.704], [7.601, 5.665, 5.921], [6.919, 4.729, 8.674], [8.683, 9.99, 11.108], [5.122, 8.877, 12.677], [7.612, 5.646, 7.543], [3.798, 5.488, 9.899], [9.173, 5.46, 5.474], [9.881, 0.268, 11.957], [2.057, 3.175, 7.462], [10.387, 9.056, 5.881], [0.802, 9.848, 9.95], [5.102, 0.3, 5.867], [6.675, 5.569, 11.432], [5.566, 8.991, 8.216], [1.396, 4.596, 9.718], [0.963, 10.316, 11.521], [7.51, 2.933, 10.72], [7.103, 7.134, 5.384], [5.442, 6.332, 12.154], [1.957, 2.213, 5.048], [9.509, 6.933, 11.526], [1.336, 4.87, 5.564], [5.829, 9.626, 9.671], [8.185, 6.056, 11.852], [3.404, 3.216, 11.105], [10.196, 6.549, 10.122], [2.963, 1.477, 9.299], [7.212, 10.38, 11.682], [5.208, 3.254, 18.282], [5.675, 4.361, 16.413], [8.839, 7.124, 19.749], [1.839, 7.44, 22.124], [10.108, 9.414, 18.55], [9.021, 1.715, 19.97], [8.839, 6.075, 23.599], [10.589, 4.776, 23.228], [5.342, 2.191, 22.126], [5.342, 6.072, 23.596], [10.574, 5.751, 19.557], [8.39, 1.91, 16.833], [1.758, 3.245, 18.169], [8.864, 7.822, 17.73], [7.087, 10.024, 23.226], [7.092, 4.779, 23.226], [8.927, 4.579, 19.927], [8.537, 10.53, 16.269], [7.088, 8.552, 21.834], [1.796, 4.669, 19.656], [1.838, 2.19, 22.128], [1.979, 9.92, 19.498], [1.838, 8.88, 23.649], [8.837, 0.822, 23.603], [5.341, 8.11, 17.823], [10.708, 0.548, 19.573], [10.587, 10.026, 23.226], [3.59, 3.301, 21.842], [10.59, 3.302, 21.84], [8.836, 8.881, 23.646], [5.343, 3.632, 23.653], [7.622, 10.14, 14.577], [10.8, 1.762, 18.001], [4.501, 9.937, 18.307], [5.268, 7.328, 19.813], [5.336, 0.822, 23.598], [10.589, 8.551, 21.836], [3.589, 8.553, 21.836], [2.057, 9.518, 16.432], [8.839, 7.44, 22.121], [3.536, 5.935, 19.525], [1.751, 7.21, 19.993], [5.338, 7.44, 22.122], [3.59, 4.776, 23.228], [1.868, 1.933, 20.016], [1.84, 6.071, 23.597], [7.005, 6.718, 17.879], [7.142, 5.562, 19.609], [9.668, 8.837, 16.058], [3.35, 1.897, 17.915], [1.634, 8.454, 18.191], [5.251, 4.774, 19.75], [8.84, 3.633, 23.653], [8.72, 6.23, 16.207], [10.586, 6.023, 21.641], [10.043, 0.703, 14.675], [8.839, 2.189, 22.128], [5.146, 2.008, 19.899], [1.839, 3.629, 23.656], [3.582, 0.774, 21.642], [7.134, 3.825, 18.424], [3.589, 6.025, 21.642], [10.585, 0.773, 21.643], [3.605, 0.714, 19.586], [5.339, 8.88, 23.65], [7.086, 0.774, 21.642], [8.937, 2.943, 18.454], [7.41, 9.275, 17.426], [1.836, 0.821, 23.6], [7.091, 6.024, 21.639], [7.092, 3.302, 21.839], [3.588, 10.027, 23.227], [3.903, 0.449, 16.302], [10.811, 6.915, 17.806], [6.848, 6.095, 15.665], [10.0, 3.491, 14.012], [3.354, 7.335, 17.983], [5.616, 1.938, 16.61], [6.998, 4.665, 14.453], [5.084, 0.7, 14.363], [3.542, 5.102, 15.771], [1.571, 6.069, 14.687], [1.418, 9.288, 12.617], [4.321, 3.477, 14.362], [6.804, 7.57, 14.566], [1.805, 3.787, 16.215], [0.74, 9.338, 14.727], [7.494, 2.164, 14.024], [5.083, 6.712, 16.279], [5.931, 2.99, 15.016], [10.463, 4.872, 15.699], [3.57, 4.509, 17.944], [9.204, 1.992, 13.447], [5.037, 9.13, 15.9], [5.918, 9.499, 14.311], [10.377, 4.312, 17.898]]}, "notes_on_the_results": {"known_limit": "Where our DFT code holds a lanthanide's 4f shell in the core, it uses pslibrary's PAW files with an added f projector. That projector was set by agreement with VASP, so a repeat in VASP isn't wholly independent. "}, "run_times": ["melt and quench of 2 cells with the learned potential PET-MAD, 64 runs (168 atoms): 2,110 to 5,756 s each on 4 vCPUs (AMD EPYC, Intel Xeon).", "r²SCAN relaxation in our DFT code, 128 runs (168 atoms): 141 to 1,227 s each on 16 vCPUs (AMD EPYC, Intel Xeon).", "HSE06 single point in our DFT code, 4 runs (168 atoms): 643 to 1,823 s each on 16 vCPUs (AMD EPYC, Intel Xeon)."]}